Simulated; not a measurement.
{"formula": "MgAg6Ga8", "space_group": "R-3", "property": "relaxed structure and formation energy", "method": {"name": "r²SCAN", "program": "dft", "known_error": "On alloys and other crystals with few anions or none in our tests, it missed measured formation enthalpies by 0.05 eV per atom and volumes by 1.5% on average. Its competing phases and elements may have used any of our builds. Put on one zero, their energies agreed within 0.13 meV per atom in nine of ten, but about one magnetic run in fifty ended in another state."}, "notes": ["A learned potential took the relaxation's first steps, and DFT finished it. No distortion of lower symmetry was looked for, except any that an order of spins or orbitals brings, so the crystal may be unstable against one.", "The hull is built from a list of measured and predicted phases of these elements, in the same method. Most of those were relaxed by a learned potential and then loosely by DFT, which in a few left the potential's cell as it was.", "In our tests the cohesive energies of 22 transition metals missed by 0.4 eV per atom on average, and a compound carries its elements' errors in proportion.", "The states at the Fermi level are averaged over about 0.1 eV.", "A label such as Ga1 counts that element's sites, in the structure's order.", "The formation energy is relative to hcp Mg, fcc Ag and α-Ga.", "Our list of phases has no other structure of this formula, so none was compared."], "structure": {"cell": {"a": 7.6, "c": 16.188}, "sites": [["Mg", "3a", 0, 0, 0], ["Ag", "18f", 0.0429, 0.2449, 0.6411], ["Ga", "6c", 0, 0, 0.2279], ["Ga", "18f", 0.0078, 0.33, 0.1397]], "relaxed_in": "r²SCAN", "before_relaxation": {"source": "a calculated one from the Alexandria database", "space_group": "R-3", "cell": {"a": 7.716, "c": 16.311}, "sites": [["Mg", "3a", 0, 0, 0], ["Ag", "18f", 0.0403, 0.245, 0.6403], ["Ga", "6c", 0, 0, 0.2274], ["Ga", "18f", 0.0077, 0.3251, 0.1392]]}}, "values": {"formation_energy_eV_per_atom": 0.022, "energy_above_hull_meV_per_atom": 61, "cohesive_energy_eV_per_atom": 2.75, "band_gap_eV": 0.0, "states_at_fermi_level_per_eV_per_atom": 0.29, "unenhanced_sommerfeld_coefficient_mJ_per_K2_per_mol_of_atoms": 0.68, "density_g_per_cm3": 7.56, "volume_Å3_per_atom": 18.0, "magnetic_order": "none", "dimensions_of_bonding": 3, "is_polar": false, "nearest_neighbours_Å": {"Ag–Ga": 2.65, "Ga–Ga": 2.66, "Mg–Ag": 2.87}, "neighbours": {"Mg": "6 Ag at 2.87 Å and 6 Ga at 3.36 Å", "Ag": "5 Ga at 2.65 to 3.15 Å, 1 Mg at 2.87 Å and 5 Ag (1 at 2.91, 2 at 2.96 and 2 at 2.98 Å)", "Ga1": "6 Ga (3 at 2.66 and 3 at 2.86 Å) and 3 Ag at 2.73 Å", "Ga2": "4 Ag at 2.65 to 3.15 Å, 5 Ga (3 at 2.66, 1 at 2.72 and 1 at 2.86 Å) and 1 Mg at 3.36 Å"}, "lowest_mixture_of_other_formulas": [{"formula": "Ag3Ga", "space_group": "R3", "share_of_atoms": 0.533, "formation_energy_eV_per_atom": -0.014, "structure_is_by_analogy": true}, {"formula": "Mg2Ga5", "space_group": "I4/mmm", "share_of_atoms": 0.233, "formation_energy_eV_per_atom": -0.137, "structure_is_from": "the Materials Project"}, {"formula": "Ga", "share_of_atoms": 0.233}], "energy_above_that_mixture_meV_per_atom": 61}, "notes_on_the_results": {"notes": ["No lower state came from starting with parallel spins."]}, "run_times": {"relaxation_and_ground_state": ["The learned potential PET-MAD, first guess at the structure, which DFT may not use (15 atoms): 14 s on 4 vCPUs (AMD EPYC).", "r²SCAN single point, 2 runs (15 atoms): 24 s (5×5×5 k-mesh, light settings) and 27 s (50 k-points, spin-polarised) on 4 vCPUs (Intel Xeon).", "r²SCAN single point, 3 runs (15 atoms): from 14 s (5×5×5 k-mesh, spin-polarised, light settings) to 21 s (324 k-points) on 16 vCPUs (Intel Xeon), summing to 50 s.", "r²SCAN relaxation (15 atoms, 162 k-points, 5 steps): 17 s on 16 vCPUs (Intel Xeon).", "r²SCAN single point with band energies (15 atoms, 162 k-points, bands at 134 k-points): 30 s on 16 vCPUs (Intel Xeon).", "Together these used 30 vCPU-minutes."]}}